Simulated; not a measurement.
{"step": "SiF3N(CH3)2* → N(CH3)2* + SiF3*", "face": "MnP-type RhSi(011)", "about": "Part of a network of reactions for the thermal atomic layer deposition of RhSi on itself. The slab was cut from the crystal at rev-vdW-DF2's lattice (a = 5.570, b = 3.107, c = 6.393 Å), and is 7.0 Å thick, with its lowest 50% of atoms held and Si outermost. In rev-vdW-DF2 it had the lowest surface energy of 38 endings of 9 low-index faces that aren't polar, each in its smallest cell, at chemical potentials midway between those of the film's equilibria with its two neighbouring solids. In rev-vdW-DF2's tests of this slab with Cl, CO and an adatom, a finer k-mesh than the energies' moved an energy of adsorption by up to 0.02 eV (1.2%), and more held layers by 0.05 eV (3.8%), where the percentages are of those energies' mean size. The film is taken to be this form of the crystal, though it may grow in another, or be amorphous.", "method": "Plane-wave PAW DFT in our DFT code. rev-vdW-DF2 made the structures and vibrations, from starts that learned potentials proposed, and r²SCAN+rVV10, optB88-vdW and RPBE are single points on those structures. optB88-vdW is close kin to rev-vdW-DF2, so their agreement shows little, and RPBE has no dispersion, so it binds large fragments too weakly. A star marks what is adsorbed. Each fragment is alone in its cell on a clean face, where a film that grows is crowded and rough. Energies are electronic, with no zero-point energy unless they say so. The slab is Rh48Si48, with its lowest 48 atoms held, in a cell of 1.58 nm² by 25 Å, with a dipole correction. Its k-mesh is 2×2 shifted for structures and 2×2 shifted for energies, which are extrapolated from a Gaussian smearing of 0.2 eV. Each energy had a search for lower electronic states. rev-vdW-DF2's also tested for a magnet, and the other methods have spin only where it found one. Wavenumbers are with the slab held still, so by the reduced mass the stretch of a bond to one of its atoms is too low, by up to about half where that atom is much the lighter. Reactants and products are each at their lowest found, and apart, from runs that aren't among those timed here. For a metal complex that any cycle doses, a whole silane, H2, O2, O3 and N2O, that is only among the forms in which it lands from the gas. Free molecules and solids were relaxed in rev-vdW-DF2 too, in cells and meshes of their own, and each method has one cutoff for them and the slab. Atoms count as bonded within 1.22 times the sum of their covalent radii plus 0.1 Å, and hollows of different stacking aren't told apart.", "search": "The learned potential PET-MAD began 18 scans and 40 guesses with the bonds half made, and refined the lowest, which it also tried at 24 other places. Another learned potential climbed from 32 copies of the lowest tops. DFT tried 3 of the lowest paths, and a lower one may exist. Moves between sites and conformers are taken to be faster than the step. One calculator jumped between all these structures, which is the likely cause of any warning on its trajectory's energy.", "known_errors": ["Against 15 barriers of small molecules on Ru, Rh, Ir and NiAl, derived from measurements (three are those of functionals that match molecular beams, one of them RPBE), the mean absolute error was 0.41 eV (46% of the mean size) in rev-vdW-DF2, 0.50 (55%) in r²SCAN+rVV10, 0.35 (39%) in optB88-vdW and 0.16 (18%) in RPBE. On average rev-vdW-DF2 put the 7 from the gas 0.56 eV (77%) too low, the 5 splittings on the surface 0.29 eV (31%) too low and the 3 recombinations 0.28 eV (22%) too high. In rev-vdW-DF2, 29 differences between them of over 0.2 eV (0.87 on average) were 58% off, and 86% had the right sign. So rev-vdW-DF2 missed our pass mark (0.2 eV and 25%, with differences under 50% off and 85% right in sign). RPBE met it. Trends between faces are barely tested. No measured case had a halogen, a precursor or a large ligand, or was on Mo or a silicide.", "A random 162 steps were searched again on PET-MAD alone, about three times as hard and from another seed. In rev-vdW-DF2 its top was over 0.1 eV lower (about 14% of a typical barrier) in 24, and that much higher in 11. Only 10 of the lower ones were converged saddles that lead to the products, and those were at most 0.5 eV lower.", "As a test of the program alone, VASP made r²SCAN+rVV10 single points on the same structures for 1099 steps of smaller fragments without spin. Its barriers differed from our DFT code's by a mean 0.004 eV (0.6% of their mean size), and by at most 0.03."], "outcome": "The top is a saddle that was converged on DFT's forces, with a negative curvature along its mode. DFT relaxations from its two sides gave the structures before and after it. Those could stop at 0.05 eV/Å, so either may be a shelf and no true minimum.", "top_above_the_reactants_eV": {"rev-vdW-DF2": 0.21, "r²SCAN+rVV10": 0.2, "optB88-vdW": 0.23, "RPBE": 0.41, "range": "0.21 eV, 80% of their mean size (0.03 eV without RPBE)"}, "top_above_the_free_molecule_eV": {"rev-vdW-DF2": -0.67, "r²SCAN+rVV10": -0.9, "optB88-vdW": -0.73, "RPBE": 0.59, "range": "1.49 eV, 206% of their mean size (0.23 eV without RPBE)", "signs": "differ, but only by RPBE's"}, "reaction_energy_eV": {"rev-vdW-DF2": -0.56, "r²SCAN+rVV10": -0.52, "optB88-vdW": -0.55, "RPBE": -0.63, "range": "0.11 eV, 19% of their mean size (0.04 eV without RPBE)", "signs": "agree"}, "rates": {"about": "By transition-state theory, at kT/h over the highest in free energy of the top and the two sides, with no tunnelling, diffusion or count of equivalent paths. Where two fragments meet, a constant is per site, and is to be multiplied by both coverages. The adsorbate's atoms vibrate harmonically on a rigid slab, with imaginary modes and those under 50 cm⁻¹ raised to that, which understates the entropy of what is loosely bound.", "°C": [200, 300, 400], "forward": {"rev-vdW-DF2_zero_point_change_to_the_top_eV": -0.02, "rev-vdW-DF2_prefactor_over_the_top_at_300_°C_per_s": "1.2e+12", "log10_rate_constant_per_s": {"rev-vdW-DF2": [10.0, 10.4, 10.7], "r²SCAN+rVV10": [10.2, 10.5, 10.8], "optB88-vdW": [9.8, 10.2, 10.5], "RPBE": [7.9, 8.7, 9.2], "range": [2.3, 1.8, 1.6], "range_without_RPBE": [0.4, 0.3, 0.3]}}, "backward": {"rev-vdW-DF2_zero_point_change_to_the_top_eV": 0.06, "rev-vdW-DF2_prefactor_over_the_top_at_300_°C_per_s": "8.8e+10", "log10_rate_constant_per_s": {"rev-vdW-DF2": [2.2, 3.7, 4.7], "r²SCAN+rVV10": [2.7, 4.1, 5.1], "optB88-vdW": [2.0, 3.5, 4.6], "RPBE": [-0.6, 1.4, 2.8], "range": [3.3, 2.7, 2.3], "range_without_RPBE": [0.7, 0.6, 0.5]}}, "from_the_gas": {"about": "Of an ideal gas that is trapped at every collision, and then either leaves or takes this step, on 15 sites a nm².", "collisions_per_site_and_s_at_10_Pa": [7100.0, 6500.0, 6000.0], "log10_chance_per_collision": {"rev-vdW-DF2": [-0.1, -0.4, -1.0], "r²SCAN+rVV10": [0.0, 0.0, -0.1], "optB88-vdW": [0.0, -0.2, -0.7], "RPBE": [-12.7, -11.4, -10.5], "range": [12.7, 11.4, 10.4], "range_without_RPBE": [0.1, 0.4, 0.9]}}}, "in_rev-vdW-DF2": {"apart": {"SiF3N(CH3)2*": "N to 1 Si", "N(CH3)2*": "N to 1 Si", "SiF3*": "Si to 2 Rh"}, "along_the_path": {"before": {"eV_against_the_top_on_the_structures_mesh": -0.2, "parting_N5–Si10_Å": 1.77, "bonded": "N to 1 Si"}, "top": {"eV_against_the_top_on_the_structures_mesh": 0.0, "parting_N5–Si10_Å": 1.88, "bonded": "N to 1 Si; Si to 1 Rh"}, "after": {"eV_against_the_top_on_the_structures_mesh": -0.78, "parting_N5–Si10_Å": 3.18, "bonded": "N to 1 Si; Si to 2 Rh"}}, "at_the_top": {"bonds_to_the_slab_Å": {"N5–Si(s)": [1.93], "Si10–Rh(s)": [2.97]}, "own_bonds_Å": {"C1–N5": 1.5, "N5–C6": 1.5, "N5–Si10": 1.88, "Si10–F11": 1.61, "Si10–F12": 1.6, "Si10–F13": 1.63}, "bader_charge_e": -0.35, "bader_charges_e": {"C1": 0.25, "N5": -1.52, "C6": 0.26, "Si10": 2.99, "F11": -0.87, "F12": -0.87, "F13": -0.84}, "work_function_eV": {"clean": 4.84, "with_it": 4.6}, "d_band_centre_of_the_bonded_atoms_when_clean_eV": -2.06, "largest_move_of_a_slab_atom_Å": 0.14, "wavenumbers_cm-1": "64i 33 58 68 95 152 167 207 231 252 265 275 282 294 380 412 491 594 748 788 844 893 980 1073 1085 1158 1200 1376 1404 1423 1428 1444 1448 2927 2947 3000 3024 3039 3043", "structure_Å": "C1 0.00 0.00 2.68; H2 0.12 1.00 2.23; H3 0.19 0.05 3.76; H4 -1.03 -0.34 2.49; N5 0.95 -0.97 2.05; C6 0.78 -2.31 2.70; H7 -0.26 -2.63 2.56; H8 1.45 -3.04 2.22; H9 1.01 -2.23 3.77; Si10 2.73 -0.40 2.23; F11 3.48 1.03 2.17; F12 3.68 -1.68 2.04; F13 2.61 -0.41 3.86; Si(s) 0.65 -0.99 0.14; Rh(s) 2.57 0.20 -0.67"}}, "notes": ["SiF3N(CH3)2* is taken as it lands from the gas, with no full bond from its Si to the slab. A form with one may be much lower, and may be the one in which it lands on another face.", "In RPBE the reactant lies above the free molecule at this structure, so that method's rates here mean little."], "run_times": ["a search for a fragment's poses with the learned potential PET-MAD (109 atoms): 1,010 s on 16 vCPUs (AMD EPYC).", "a search for a step's saddles with the learned potential PET-MAD (109 atoms): 1,964 s on 16 vCPUs (AMD EPYC).", "rev-vdW-DF2 search for a saddle and its ends in our DFT code, with the learned potential PET-MAD choosing the steps, 2 runs (109 atoms): 610 to 1,935 s each on 16 vCPUs (AMD EPYC).", "rev-vdW-DF2 relaxation of a slab in our DFT code (96 atoms): 34 s on 16 vCPUs (AMD EPYC).", "rev-vdW-DF2 single point on a slab in our DFT code, with a search for lower electronic states, 3 runs (96 to 109 atoms): 30 to 430 s each on 16 vCPUs (AMD EPYC).", "r²SCAN+rVV10 single point on a slab in our DFT code, with a search for lower electronic states, 2 runs (96 to 109 atoms): 138 to 175 s each on 16 vCPUs (AMD EPYC).", "optB88-vdW single point on a slab in our DFT code, with a search for lower electronic states, 2 runs (96 to 109 atoms): 26 to 70 s each on 16 vCPUs (AMD EPYC, Intel Xeon).", "RPBE single point on a slab in our DFT code, with a search for lower electronic states, 2 runs (96 to 109 atoms): 19 to 37 s each on 16 vCPUs (AMD EPYC).", "searches for saddles and their ends with a learned potential, and not DFT (109 atoms): 18 s on one shared H100.", "rev-vdW-DF2 force constants of an adsorbate by finite differences in our DFT code, 3 runs (109 atoms): 479 to 797 s each on 16 vCPUs (AMD EPYC)."]}